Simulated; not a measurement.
{"formula": "CaAlGeF", "space_group": "P4/nmm", "property": "lattice thermal conductivity", "of": {"temperature_K": 600}, "method": {"name": "the phonons' Boltzmann equation with three-phonon, four-phonon and isotope scattering, and wave-like tunnelling between branches, on forces from r²SCAN", "program": "The DFT code, phono3py 4.13 and FourPhonon 1.3, with our own scripts for the force constants", "known_error": "In our test of r²SCAN near 300 K on 7 crystals with such strongly damped phonons, it was typically a factor of 1.4 from the measured value, and mostly too low."}, "notes": ["The crystal is taken as perfectly ordered, and any mixing of its elements on one kind of site, as in a solid solution, would usually lower the conductivity, and greatly if their masses differ widely.", "The conductivity is a mean over directions, for the perfect lattice as it is at 0 K, whether or not that survives to this temperature.", "The force constants were fitted to the forces in 90 randomly displaced supercells, without the long-range forces of Born charges, for which the crystal's gap in r²SCAN is too narrow.", "The strongest bonds set the cubic forces' share, which says little of a loosely held atom.", "The carriers' medians are weighted by the heat that each mode carries, and that of the free path needn't be the product of the other two. These medians follow whichever modes still carry the heat, so more scattering can raise them.", "The carriers' speed along a direction is only its part that way, and the figures that name no direction are of the mean.", "Branches are counted from the lowest at each wavevector.", "The phonons' mesh has 1,183 wavevectors, and a listed mode's share of the heat is that of all its equivalent wavevectors together. The modes nearest Γ also stand for the longer waves that the mesh misses, so their shares, and those of the lowest frequencies, depend on the mesh. The four-phonon rates are sampled at random, so the lifetime and share of a mode that is scattered mostly that way can be far off.", "Tunnelling between branches is in the conductivity, and is left out of the shares of the heat and of the medians.", "Wavevectors q are in the reciprocal axes of the conventional cell."], "caution": "Some of these results are doubtful; see the notes after them.", "structure": {"origin_choice": 2, "cell": {"a": 4.002, "c": 8.962}, "sites": [["Ca", "2c", 0.25, 0.25, 0.3614], ["Al", "2a", 0.75, 0.25, 0], ["Ge", "2c", 0.25, 0.25, 0.8209], ["F", "2b", 0.75, 0.25, 0.5]], "relaxed_in": "r²SCAN", "starting_structure": "a calculated one from the Alexandria database"}, "values": {"conductivity_W_per_m_K": 2.6, "conductivity_by_axis_W_per_m_K": {"a": 3.2, "b": 3.2, "c": 1.3}, "isotopically_pure_conductivity_W_per_m_K": 2.6, "conductivity_in_100_nm_grains_W_per_m_K": 2.3, "conductivity_by_axis_within_one_100_nm_grain_W_per_m_K": {"a": 2.9, "b": 2.9, "c": 0.99}, "frequency_below_which_heat_is_carried_in_100_nm_grains_cm-1": {"50%": 96, "90%": 278}, "percent_of_heat_by_the_lowest_three_branches_in_100_nm_grains": 48, "lattice_thermal_diffusivity_mm2_per_s": 1.2, "isochoric_heat_capacity_MJ_per_m3_K": 2.25, "heat_carriers": {"median_free_path_nm": 4.6, "median_speed_km_per_s": 2.6, "median_lifetime_ps": 1.9, "percent_of_heat_capacity_that_carries_half_the_heat": 3.7}, "heat_carriers_along_the_best_direction": {"median_speed_km_per_s": 1.9, "median_lifetime_ps": 1.6, "percent_of_heat_capacity_that_carries_half_the_heat": 3.3}, "heat_carriers_along_the_worst_direction": {"median_speed_km_per_s": 2.2, "median_lifetime_ps": 6.9, "percent_of_heat_capacity_that_carries_half_the_heat": 0.22}, "frequency_below_which_heat_is_carried_cm-1": {"50%": 84, "90%": 272}, "percent_of_heat_by_frequency_cm-1": {"0 to 50": 29, "50 to 100": 29, "100 to 150": 20, "150 to 200": 4, "200 to 250": 5, "250 to 300": 7, "300 to 350": 4, "over 350": 2}, "percent_of_heat_by_branch": {"1": 13, "2": 18, "3": 24, "4": 4, "5": 8, "6": 5, "7 to 24": 28}, "modes_that_carry_the_most_heat": [{"branch": 3, "at": "q = (1/13, 0, 0)", "equivalent_wavevectors": 4, "frequency_cm-1": 38, "speed_km_per_s": 5.9, "lifetime_ps": 15, "percent_of_heat": 4.2}, {"branch": 3, "at": "q = (0, 0, 1/7)", "equivalent_wavevectors": 2, "frequency_cm-1": 25, "speed_km_per_s": 4.6, "lifetime_ps": 51, "percent_of_heat": 3.5}, {"branch": 3, "at": "q = (1/13, 0, 1/7)", "equivalent_wavevectors": 8, "frequency_cm-1": 45, "speed_km_per_s": 5.4, "lifetime_ps": 6.2, "percent_of_heat": 2.4}, {"branch": 2, "at": "q = (1/13, 0, 1/7)", "equivalent_wavevectors": 8, "frequency_cm-1": 25, "speed_km_per_s": 2.9, "lifetime_ps": 18, "percent_of_heat": 1.9}, {"branch": 2, "at": "q = (1/13, 0, 0)", "equivalent_wavevectors": 4, "frequency_cm-1": 18, "speed_km_per_s": 2.8, "lifetime_ps": 28, "percent_of_heat": 1.8}, {"branch": 3, "at": "q = (1/13, 1/13, 0)", "equivalent_wavevectors": 4, "frequency_cm-1": 48, "speed_km_per_s": 5.1, "lifetime_ps": 8.4, "percent_of_heat": 1.5}, {"branch": 3, "at": "q = (1/13, 1/13, 1/7)", "equivalent_wavevectors": 8, "frequency_cm-1": 53, "speed_km_per_s": 4.9, "lifetime_ps": 5.0, "percent_of_heat": 1.4}, {"branch": 1, "at": "q = (1/13, 0, 1/7)", "equivalent_wavevectors": 8, "frequency_cm-1": 23, "speed_km_per_s": 2.8, "lifetime_ps": 12, "percent_of_heat": 1.2}], "heat_capacity_weighted_anharmonic_linewidth_percent_of_frequency": 4.4, "that_linewidth_without_four_phonon_scattering_percent": 2.8, "cubic_forces_at_classical_thermal_displacements_percent_of_harmonic": 28, "four_phonon_percent_of_heat_carrying_phonons_scattering": 17, "tunnelling_percent_of_conductivity": 9}, "ground_state": {"method": "r²SCAN", "program": "dft", "energy_above_hull_meV_per_atom": 42, "magnetic_order": "none"}, "notes_on_the_results": {"notes": ["The conductivity would be 24% higher without four-phonon scattering, and 3% lower in the relaxation-time approximation.", "Our own correction for the longest sound waves, which phono3py's mesh samples poorly, gives 8% of the conductivity.", "The grains' walls are taken to scatter every phonon. The conductivity in grains includes 0.24 W/(m K) of tunnelling, which was calculated again with the walls' scattering added to the modes' widths. The values by axis within one grain include tunnelling.", "Tunnelling isn't calculated again for the mean values without four-phonon scattering and with one isotope of each element, but is held at 0.24 W/(m K).", "By the fitted force constants, the lowest optical mode at Γ is 82 cm⁻¹, moving the atoms mostly perpendicular to c, with 44% of its kinetic energy on Ca, 24% on Ge, 19% on F and 13% on Al; and the lowest mode of the waves that double the cell, at Z, is 50 cm⁻¹, moving the atoms mostly perpendicular to c, with 70% of its kinetic energy on Ge and 30% on Al. A mode can be low because its atoms are heavy, so these shares needn't show which atom is held most loosely.", "At 600 K its phonons are strongly damped. Heat then also shifts their frequencies, which is left out, and can change the value by a third or more.", "A separate calculation of its harmonic spectrum, by frozen waves, found no imaginary mode at its own wavevectors.", "The remaining notes are on the crystal's structure and ground state.", "In r²SCAN, a gap as narrow as this crystal's is often half the real one, or less."]}, "run_times": {"this_property": ["Drawing of randomly displaced supercells: 1 s on 4 vCPUs (AMD EPYC).", "r²SCAN single point, 94 runs: from 10 s (24 atoms, 45 k-points) to 56 s (40 atoms, 4×4×4 k-mesh) on 16 vCPUs, summing to 38 min.", "phono3py and FourPhonon, phonon Boltzmann transport with three-phonon scattering and randomly sampled four-phonon processes, after a fit of force constants to given forces (8 atoms, 1,183 three-phonon q-points): 2.2 min on 16 vCPUs (AMD EPYC).", "Together these used 11 vCPU-hours."]}}